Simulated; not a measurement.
{"formula": "MgSeO4", "space_group": "Cmcm", "property": "band gap", "method": {"name": "HSE06, without phonons or spin–orbit coupling, but for the values that name the coupling", "program": "dft"}, "notes": ["Coordinates of k are in the reciprocal axes of the conventional cell."], "values": {"band_gap_eV": 5.34, "gap_type": "indirect", "valence_top_at": "zone-boundary point k = (0, 1, 0)", "conduction_bottom_at": "Γ", "least_direct_gap_eV": 5.45, "least_direct_gap_at": "Γ", "band_gap_with_spin_orbit_eV": 5.34}, "structure": {"cell": {"a": 5.44, "b": 8.198, "c": 6.503}, "sites": [["Mg", "4a", 0, 0, 0], ["Se", "4c", 0, 0.3517, 0.25], ["O", "8f", 0, 0.2444, 0.0406], ["O", "8g", 0.2472, 0.4717, 0.25]], "relaxed_in": "r²SCAN", "starting_structure": "a calculated one from the Materials Project"}, "ground_state": {"method": "r²SCAN", "program": "dft", "energy_above_hull_meV_per_atom": 0, "band_gap_eV": 4.03, "magnetic_order": "none"}, "notes_on_the_results": {"notes": ["Spin–orbit coupling doesn't change the gap in r²SCAN on this structure, and so is taken not to change HSE06's."], "on_the_method": {"known_error": "In our tests on crystals other than halides to which it gave 4 to 6 eV, HSE06 missed 14 measured band gaps by 0.4 eV on average, nearly always too narrow, and 28 edges of absorption by as much, either way."}}, "run_times": {"this_property": ["HSE06 single point with band energies (12 atoms, 45 k-points, bands at 2 k-points): 29 s on 16 vCPUs (Intel Xeon).", "r²SCAN+SOC single point with band energies (12 atoms, 60 k-points, with a search for the band edges): 46 s on 16 vCPUs (AMD EPYC).", "Together these used 20 vCPU-minutes.", "Of these, the runs added for a study of the band edges with spin–orbit coupling used 12 vCPU-minutes."]}}